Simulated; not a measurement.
{"formula": "SrCuVO4(OH)", "space_group": "P2_12_12_1", "property": "effective masses", "method": {"name": "r²SCAN without spin–orbit coupling or phonons, as the bare bands' conductivity masses, averaged over each edge's carriers at 300 K", "program": "The DFT code and BoltzTraP2 26.3.1"}, "notes": ["A carrier's mass is the harmonic mean over directions.", "The distance to the next band is the least at one k-point, among the states within 0.1 eV of the edge.", "The moments are held in their order, which a real crystal may have lost at 300 K. Another order, even of nearly the same energy, can halve or double a heavy mass.", "Values are capped at 50 mₑ. A heavier mass is only rough, and the interpolation's noise can make it far too light.", "The remaining notes are on the crystal's structure and ground state.", "r²SCAN can choose the wrong magnetic order, or give one to a crystal that really has none."], "caution": "Some of these results are doubtful; see the notes after them.", "structure": {"cell": {"a": 5.869, "b": 7.535, "c": 9.684}, "sites": [["Sr", "4a", 0.0231, 0.1352, 0.1739], ["Cu", "4a", 0.2503, 0.2536, 0.499], ["V", "4a", 0.0112, 0.6092, 0.6676], ["O", "4a", 0.0028, 0.1084, 0.4396], ["O", "4a", 0.0033, 0.9256, 0.9487], ["O", "4a", 0.0581, 0.7872, 0.5643], ["O", "4a", 0.2351, 0.1328, 0.7426], ["O", "4a", 0.2384, 0.604, 0.7757], ["H", "4a", 0.0119, 0.995, 0.4895]], "relaxed_in": "r²SCAN", "starting_structure": "a calculated one from the Materials Project"}, "values": {"electron_mass_mₑ": 12, "electron_masses_by_direction_mₑ": {"along b": 9.0, "along c": 9.2, "along a": 40}, "electron_density_of_states_mass_mₑ": 7.1, "effective_density_of_conduction_states_at_300_K_per_cm3": 4.8e+20, "distance_to_the_next_conduction_band_of_its_spin_eV": 0.0, "hole_mass_mₑ": 6.2, "hole_masses_by_direction_mₑ": {"along c": 3.4, "along b": 5.5, "along a": "over 50"}, "hole_density_of_states_mass_mₑ": 5.0, "effective_density_of_valence_states_at_300_K_per_cm3": 2.8e+20, "distance_to_the_next_valence_band_of_its_spin_eV": 0.06}, "ground_state": {"method": "r²SCAN", "program": "dft", "energy_above_hull_meV_per_atom": 0, "magnetic_order": "antiferromagnetic"}, "notes_on_the_results": {"notes": ["Holes: 3.44 mₑ along c, 5.45 along b and 95 along a, with a harmonic mean of 6.19. Their density-of-states mass, with all bands and valleys, is 5.01 mₑ. At the edge's own wavevector, the next band of its spin lies 0.23 eV lower. Among the states within 0.1 eV of the edge, that vertical distance falls to about 0.06 eV.", "The gap of these bands, 1.45 eV, is well under HSE06's, 3.98, but HSE06 can overstate the gaps of such compounds, so either may be the nearer.", "The magnetic cell is twice as large as the crystal's primitive cell. That folds the bands, so the next band can be the same one, brought from another wavevector.", "The remaining notes are on the crystal's structure and ground state.", "Without a U, the gap in r²SCAN of a compound with moments on an open d shell can be several times too narrow."], "on_the_method": {"known_error": "We have no test on magnets or on bands as narrow as its electrons' and holes', whose masses depend strongly on the functional, and whose real carriers often hop as small polarons."}}, "run_times": {"this_property": ["r²SCAN single point with band energies, 7 runs (72 atoms, 64 k-points, spin-polarised): from 1.7 min (bands at 25 k-points) to 11 min (bands at 160 k-points) on 16 vCPUs (AMD EPYC), summing to 49 min.", "BoltzTraP2, band interpolation and Boltzmann transport (72 atoms, 24 bands, 192 irreducible k-points): 5 s on 4 vCPUs (AMD EPYC).", "Together these used 13 vCPU-hours."]}}